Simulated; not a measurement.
{"material": "amorphous SiO₂/largely crystalline HfO₂ with an oxide layer of 75% In and 25% Ca", "family": "dipole layers between amorphous silica and largely crystalline hafnia", "design": {"dopant": "Ca", "codopant": "In", "share": 75}, "added_cations_1e14_per_cm2": {"Ca": 1.81, "In": 5.44}, "method": "Learned potentials made this structure. NEP89 quenched the two films, and PET-MAD relaxed them, and then, with every mass set to 25 u, melted the middle of the stack at 5000 K, held it at 3200 K for 4.5 ps, cooled it to 1400 K in 9 ps and then to 100 K, and relaxed it. r²SCAN at 500 eV (PAW, Γ point, dipole correction) then relaxed it for up to 12 steps, towards 0.12 eV/Å. Atoms tagged 0 stayed where the potentials put them, and those tagged 2 moved as one body. The undoped stacks' and crystalline oxides' values were calculated beforehand in the DFT code, with the same PAW files. A threshold shift is the vacuum step of a blank, which is the same stack with a layer of HfO₂, less this stack's.", "check_against_measurements": "This method missed its check: for six elements, differences between mean shifts were 0.32 V off, where 0.25 was allowed and predicting no change gives 0.44. That supports a large change's direction, and not its size. The other quantities are unchecked. No measured shift was compared for Ca. No measured shift was compared for In.", "limits": "There is no silicon channel, gate metal or fixed charge, and the layer was put at the interface by hand. The potentials have no explicit long-range electrostatics. PET-MAD's energies favour large dipoles more than r²SCAN's do, so it probably exaggerates differences between layers. The slab's free faces can set its gap. The melt's height is fixed by an assumed volume for each oxide, which the added thickness mostly repeats.", "note": "This is one small glass. Its step scatters from glass to glass by 0.6 to 1.2 V, depending on the layer, so only the mean of many is a prediction. A state's shares are as the DFT code divides it among the atoms, and another division would give other shares.", "zero_of_the_shifts": "The blank only adds HfO₂ to HfO₂, which should shift nothing, yet its vacuum step lies 0.26 ± 0.05 V from that of the stack with no layer, for an unknown cause. So the zero of these shifts is unsure by about that much, and those from the blank were mostly more negative than the measured ones.", "threshold_shift_of_all_cells_V": {"mean": -0.485, "standard_error": 0.079, "cells": 127, "mean_from_the_stack_with_no_layer": -0.219}, "r2SCAN": {"vacuum_step_hafnia_less_silica_eV": -1.337, "slab_gap_eV": 3.276, "highest_filled_state_shares": {"O": 0.94, "Si": 0.0, "Hf": 0.03, "In": 0.01, "Ca": 0.01}, "lowest_empty_state_shares": {"O": 0.54, "Si": 0.02, "Hf": 0.08, "In": 0.34, "Ca": 0.01}, "threshold_shift_V": 0.569, "largest_force_left_eV_per_angstrom": 0.115, "dopants": {"Ca": {"effective_coordination_number": 4.67, "oxygen_bond_angstrom": 2.35, "share_of_its_oxygens_on_Si": 0.2, "share_of_its_oxygens_on_Hf": 0.8}, "In": {"effective_coordination_number": 4.78, "oxygen_bond_angstrom": 2.128, "share_of_its_oxygens_on_Si": 0.32, "share_of_its_oxygens_on_Hf": 0.76}}, "Si_O_Si_bridges": 44, "oxygens_on_one_Si": 8, "O_O_bonds": 0}, "structure_from_the_learned_potentials": {"cell_angstrom": [10.5, 10.5, 29.0], "elements": "O Si Si O O Si Si O O Si O O O O O O Si Si O O O O O Si O O O O O Si O O Si Si Si O O O O O Si O Si O O Si O Si O O O O O O Si Si Si O Si O Si O O O O O Si Si Si O O O O O Hf O O O O O Hf O Hf O Hf O O O O Hf O O O O O Hf O Hf Hf O Hf O O Hf Hf O O O O Hf O O Hf O O Hf Hf O Hf Hf O Hf Hf O O O Hf O O O O Hf O Hf O O Hf Hf O O O O O O In O O O Ca O O O In In In O O In In O O Ca O", "tags": "1000100101101101111100110000111110100111001011001001100111001011001001112222122121212212112222211222212112121122122112121111112121122112221111111111111111111111111", "positions_angstrom": [[2.74, 4.319, 10.052], [0.858, 0.258, 6.634], [0.683, 7.931, 6.286], [0.767, 7.976, 7.916], [4.966, 4.384, 12.237], [5.648, 7.048, 6.541], [1.409, 3.101, 6.699], [4.55, 10.127, 10.821], [6.904, 7.275, 5.489], [6.317, 1.663, 15.25], [8.209, 6.52, 16.372], [8.52, 2.298, 8.162], [5.621, 2.964, 14.488], [7.356, 3.556, 12.711], [2.857, 6.079, 8.006], [2.313, 4.08, 15.33], [2.762, 7.028, 12.22], [5.803, 3.169, 12.878], [8.763, 7.798, 11.153], [1.824, 2.413, 13.579], [10.346, 3.455, 6.441], [1.143, 9.414, 5.752], [3.601, 2.472, 16.791], [8.484, 9.296, 10.526], [4.306, 6.373, 5.885], [8.108, 4.556, 6.94], [7.948, 8.412, 7.573], [8.141, 2.042, 5.689], [8.027, 10.18, 11.812], [7.549, 2.519, 9.449], [9.122, 5.16, 11.516], [2.413, 6.75, 10.635], [5.251, 5.797, 11.517], [8.178, 8.204, 5.952], [4.96, 1.234, 10.595], [1.36, 10.481, 8.157], [1.685, 6.778, 5.758], [1.268, 2.388, 10.882], [5.322, 1.861, 12.051], [2.068, 9.224, 10.107], [8.206, 0.493, 6.242], [6.148, 6.028, 7.689], [8.784, 3.624, 11.958], [6.993, 0.261, 7.337], [4.404, 6.837, 12.423], [2.988, 9.76, 11.316], [1.627, 2.932, 8.286], [8.802, 3.104, 6.765], [9.906, 9.506, 9.692], [5.395, 8.51, 7.27], [6.852, 3.969, 9.191], [8.581, 2.623, 10.692], [4.74, 5.885, 9.982], [9.749, 0.4, 6.756], [2.838, 5.842, 6.412], [2.334, 2.804, 9.739], [8.247, 6.33, 10.831], [6.778, 6.282, 11.546], [6.639, 9.308, 8.006], [1.596, 1.596, 6.066], [1.333, 1.527, 12.285], [2.412, 4.269, 6.126], [7.056, 9.301, 9.605], [6.321, 1.482, 9.714], [9.667, 7.594, 5.763], [8.064, 9.692, 5.247], [3.163, 5.78, 9.578], [0.899, 9.18, 9.007], [7.376, 5.182, 8.257], [8.279, 6.097, 9.228], [9.961, 3.193, 12.939], [3.709, 1.918, 9.794], [4.527, 6.534, 21.941], [4.196, 8.284, 23.752], [3.048, 10.034, 23.326], [7.005, 4.784, 23.706], [9.338, 9.526, 17.3], [9.45, 8.287, 23.749], [7.048, 10.038, 21.746], [6.639, 9.323, 17.723], [0.384, 1.285, 22.22], [5.777, 8.337, 15.576], [5.641, 4.784, 22.228], [9.934, 6.59, 18.642], [3.051, 3.034, 23.324], [1.753, 4.79, 23.702], [4.845, 5.541, 16.859], [7.054, 6.528, 21.744], [5.924, 1.482, 16.82], [6.745, 9.938, 19.586], [4.524, 3.034, 21.933], [4.522, 10.037, 21.942], [9.775, 6.538, 21.936], [1.752, 1.285, 23.692], [9.449, 4.79, 23.753], [2.61, 9.821, 19.589], [0.59, 8.447, 20.147], [8.304, 6.535, 23.329], [5.639, 1.287, 22.231], [9.447, 1.28, 23.748], [8.302, 3.036, 23.334], [8.222, 9.272, 14.523], [1.799, 3.038, 21.74], [1.505, 2.845, 19.485], [4.541, 2.023, 18.552], [7.054, 3.035, 21.748], [5.889, 1.295, 20.063], [9.775, 3.039, 21.944], [2.99, 1.392, 19.742], [9.865, 10.02, 19.214], [9.768, 10.035, 21.931], [7.008, 8.284, 23.698], [10.244, 6.185, 16.63], [1.799, 10.032, 21.739], [1.803, 6.534, 21.74], [7.616, 2.858, 19.6], [8.282, 6.569, 19.903], [4.193, 1.289, 23.752], [2.024, 1.994, 15.631], [3.051, 6.534, 23.327], [10.147, 4.549, 15.466], [1.356, 6.608, 19.505], [3.168, 4.559, 17.033], [0.818, 4.709, 20.114], [0.952, 2.668, 17.468], [2.673, 0.047, 15.688], [0.39, 4.789, 22.225], [6.811, 6.452, 18.705], [1.755, 8.287, 23.696], [4.212, 10.235, 18.306], [8.351, 0.925, 19.307], [8.302, 10.034, 23.328], [7.005, 1.289, 23.707], [7.754, 8.508, 16.266], [5.628, 8.437, 20.201], [4.195, 4.78, 23.747], [0.388, 8.288, 22.221], [5.637, 8.286, 22.228], [0.106, 1.068, 15.421], [5.926, 3.547, 18.832], [3.257, 3.774, 18.922], [8.392, 4.603, 20.125], [0.36, 1.23, 20.109], [2.968, 7.825, 19.252], [6.783, 4.971, 17.278], [0.166, 0.478, 12.509], [5.703, 0.359, 14.501], [8.232, 3.495, 17.62], [6.269, 9.018, 13.293], [1.828, 6.156, 13.148], [2.663, 0.638, 12.028], [1.7, 5.872, 17.597], [9.505, 2.671, 16.265], [4.713, 10.054, 16.226], [0.738, 9.648, 16.201], [7.952, 1.754, 15.002], [8.423, 8.704, 19.848], [9.012, 0.446, 13.608], [0.958, 4.437, 13.742], [2.78, 8.639, 12.472], [0.376, 7.722, 15.701], [4.964, 7.594, 18.188], [1.251, 10.044, 18.217]]}, "structure_after_r2SCAN": {"cell_angstrom": [10.5, 10.5, 29.0], "elements": "O Si Si O O Si Si O O Si O O O O O O Si Si O O O O O Si O O O O O Si O O Si Si Si O O O O O Si O Si O O Si O Si O O O O O O Si Si Si O Si O Si O O O O O Si Si Si O O O O O Hf O O O O O Hf O Hf O Hf O O O O Hf O O O O O Hf O Hf Hf O Hf O O Hf Hf O O O O Hf O O Hf O O Hf Hf O Hf Hf O Hf Hf O O O Hf O O O O Hf O Hf O O Hf Hf O O O O O O In O O O Ca O O O In In In O O In In O O Ca O", "tags": "1000100101101101111100110000111110100111001011001001100111001011001001112222122121212212112222211222212112121122122112121111112121122112221111111111111111111111111", "positions_angstrom": [[2.69, 4.307, 10.087], [0.858, 0.258, 6.634], [0.683, 7.931, 6.286], [0.767, 7.976, 7.916], [4.962, 4.357, 12.212], [5.648, 7.048, 6.541], [1.409, 3.101, 6.699], [4.577, 10.103, 10.769], [6.904, 7.275, 5.489], [6.313, 1.561, 15.142], [8.193, 6.378, 16.142], [8.52, 2.298, 8.162], [5.632, 2.908, 14.446], [7.352, 3.585, 12.7], [2.857, 6.079, 8.006], [2.334, 3.967, 15.153], [2.777, 7.006, 12.184], [5.812, 3.148, 12.844], [8.757, 7.789, 11.141], [1.786, 2.32, 13.46], [10.346, 3.455, 6.441], [1.143, 9.414, 5.752], [3.598, 2.354, 16.6], [8.483, 9.278, 10.491], [4.306, 6.373, 5.885], [8.108, 4.556, 6.94], [7.948, 8.412, 7.573], [8.141, 2.042, 5.689], [8.009, 10.191, 11.738], [7.53, 2.509, 9.429], [9.13, 5.138, 11.498], [2.427, 6.756, 10.597], [5.256, 5.758, 11.479], [8.178, 8.204, 5.952], [4.964, 1.218, 10.555], [1.36, 10.481, 8.157], [1.685, 6.778, 5.758], [1.24, 2.302, 10.802], [5.354, 1.847, 11.999], [2.086, 9.197, 10.082], [8.206, 0.493, 6.242], [6.148, 6.028, 7.689], [8.768, 3.602, 11.929], [6.993, 0.261, 7.337], [4.418, 6.813, 12.371], [3.024, 9.719, 11.275], [1.627, 2.932, 8.286], [8.802, 3.104, 6.765], [9.901, 9.493, 9.664], [5.395, 8.51, 7.27], [6.852, 3.969, 9.191], [8.54, 2.595, 10.682], [4.733, 5.824, 9.949], [9.749, 0.4, 6.756], [2.838, 5.842, 6.412], [2.334, 2.789, 9.724], [8.262, 6.314, 10.814], [6.779, 6.253, 11.49], [6.639, 9.308, 8.006], [1.596, 1.596, 6.066], [1.319, 1.422, 12.182], [2.412, 4.269, 6.126], [7.038, 9.271, 9.598], [6.307, 1.465, 9.653], [9.667, 7.594, 5.763], [8.064, 9.692, 5.247], [3.151, 5.746, 9.568], [0.899, 9.18, 9.007], [7.376, 5.182, 8.257], [8.304, 6.087, 9.21], [9.954, 3.111, 12.861], [3.719, 1.921, 9.763], [4.495, 6.387, 21.708], [4.164, 8.136, 23.519], [3.016, 9.887, 23.093], [6.973, 4.637, 23.472], [9.311, 9.351, 17.078], [9.418, 8.14, 23.516], [7.016, 9.89, 21.513], [6.588, 9.161, 17.499], [0.352, 1.137, 21.986], [5.754, 8.225, 15.319], [5.609, 4.636, 21.994], [9.911, 6.455, 18.436], [3.019, 2.887, 23.09], [1.721, 4.642, 23.469], [4.836, 5.432, 16.642], [7.022, 6.381, 21.511], [5.917, 1.342, 16.703], [6.721, 9.793, 19.352], [4.492, 2.887, 21.7], [4.49, 9.89, 21.708], [9.743, 6.391, 21.703], [1.72, 1.137, 23.459], [9.417, 4.642, 23.519], [2.574, 9.688, 19.372], [0.563, 8.311, 19.915], [8.272, 6.387, 23.096], [5.607, 1.139, 21.997], [9.415, 1.133, 23.514], [8.27, 2.888, 23.101], [8.212, 9.162, 14.341], [1.767, 2.891, 21.506], [1.501, 2.705, 19.29], [4.523, 1.901, 18.365], [7.022, 2.888, 21.514], [5.872, 1.151, 19.842], [9.743, 2.891, 21.71], [2.971, 1.252, 19.55], [9.834, 9.872, 18.982], [9.736, 9.887, 21.698], [6.976, 8.137, 23.464], [10.234, 6.077, 16.437], [1.767, 9.884, 21.506], [1.771, 6.387, 21.506], [7.584, 2.712, 19.373], [8.251, 6.421, 19.685], [4.161, 1.142, 23.518], [2.013, 1.868, 15.48], [3.019, 6.386, 23.094], [10.152, 4.431, 15.319], [1.333, 6.471, 19.286], [3.173, 4.451, 16.841], [0.794, 4.567, 19.887], [0.933, 2.527, 17.271], [2.656, -0.075, 15.487], [0.358, 4.641, 21.992], [6.793, 6.306, 18.482], [1.723, 8.139, 23.463], [4.172, 10.1, 18.096], [8.331, 0.778, 19.071], [8.27, 9.886, 23.095], [6.973, 1.141, 23.474], [7.713, 8.357, 16.049], [5.602, 8.295, 19.972], [4.163, 4.633, 23.513], [0.356, 8.141, 21.988], [5.605, 8.138, 21.994], [0.077, 0.931, 15.24], [5.898, 3.432, 18.635], [3.234, 3.64, 18.721], [8.371, 4.455, 19.9], [0.347, 1.077, 19.879], [2.942, 7.688, 19.046], [6.773, 4.845, 17.037], [0.188, 0.334, 12.376], [5.674, 0.297, 14.353], [8.19, 3.349, 17.412], [6.256, 8.978, 13.108], [1.841, 6.107, 13.082], [2.702, 0.608, 11.96], [1.686, 5.746, 17.384], [9.505, 2.556, 16.088], [4.682, 9.917, 16.028], [0.719, 9.509, 15.975], [7.936, 1.645, 14.867], [8.395, 8.557, 19.621], [9.04, 0.364, 13.506], [0.971, 4.361, 13.618], [2.81, 8.615, 12.442], [0.38, 7.582, 15.475], [4.935, 7.446, 17.989], [1.227, 9.906, 17.986]]}, "run_times": ["melt and quench of 2 cells with the learned potential PET-MAD, 64 runs (163 atoms): 2,152 to 5,158 s each on 4 vCPUs (AMD EPYC, Intel Xeon).", "r²SCAN relaxation, 127 runs (163 atoms): 127 to 1,056 s each on 16 vCPUs (AMD EPYC, Intel Xeon).", "HSE06 single point, 4 runs (163 atoms): 449 to 488 s each on 16 vCPUs (AMD EPYC)."]}